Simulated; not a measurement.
{"formula": "CaTiO3", "space_group": "Pnma", "property": "a calculation that gave no result", "of": {"calculation": "a search for hops in a learned potential", "settings": {"ion": "O", "by": "interstitial"}}, "method": {"name": "a search for hops in a learned potential, for the crystal as relaxed in r²SCAN", "program": "UPET 0.3.1, and the DFT code"}, "notes": ["The remaining notes are on the crystal's structure and ground state.", "The gap in r²SCAN is typically 20 to 30% too narrow, by our tests."], "caution": "Some of these results are doubtful; see the notes after them.", "structure": {"cell": {"a": 5.451, "b": 7.624, "c": 5.362}, "sites": [["Ca", "4c", 0.0419, 0.25, 0.4912], ["Ti", "4a", 0, 0, 0], ["O", "4c", 0.481, 0.25, 0.5768], ["O", "8d", 0.21, 0.5403, 0.7094]], "relaxed_in": "r²SCAN", "starting_structure": "a measured one from the Crystallography Open Database"}, "ground_state": {"method": "r²SCAN", "program": "dft", "energy_above_hull_meV_per_atom": 0, "magnetic_order": "none"}, "notes_on_the_results": {"notes": ["No barrier is given for interstitial O, since the search in the learned potential failed to reach the saddle of a hop that may decide the barrier, and a second search, in PET-OMat, gave no sound path either. So DFT had no sound path to calculate. The search ran in the learned potential PET-MAD, in a supercell of 80 atoms that repeats every 10.7 Å, with the crystal's lattice held. The interstitial and its saddles were then relaxed again in a cell of 320 atoms (15.3 Å), whose energies are given. The potential has no notion of charge. The interstitial can rest in several forms. Form A is at (0.12, 0.75, 0.16), with 1 Ti at 2.03 Å and 1 O at 1.45 Å. Form B, which is as low, is at (0.10, 0.25, 0.00), with 2 Ti at 2.05 Å and 1 O at 1.45 Å. Form C, which is 0.15 eV higher, is at (0.24, 0.14, 0.17), with 1 Ti at 1.94 Å and 1 O at 1.45 Å. Form D, which is 0.16 eV higher, is at (0.35, 0.02, 0.07), with 1 Ti at 1.96 Å and 1 O at 1.44 Å. Energies are counted from the interstitial's lowest form. The interstitial's lowest hops are one from form C to form D, in which 2 atoms move together, by 0.83 and 0.80 Å, with its saddle at 0.58 eV; one from form A to form C, in which 2 atoms move together, by 2.28 and 0.83 Å, at 0.95 eV in the smaller cell. A saddle that is given only for the smaller cell couldn't be followed into the larger. Of 40 candidate hops, 3 were followed to a saddle, and 1 of those proved to be several hops in a row. Halfway along, and roughly relaxed by the potential in the smaller cell, 2 hops whose saddles weren't reached lie at 0.21 eV and 0.21 eV. The search broke down there, so that is no result. Every barrier, place, length and energy here, but the perfect crystal's, comes from structures that the learned potential relaxed and DFT didn't. Fixed settings of the search for hops, unless a run says otherwise: BFGS relaxes the defect's forms to 0.015 eV/Å or for 150 steps, whichever comes first. A band starts with 5 to 9 images between its ends, and has springs of 1 eV/Å² and the improved tangent. FIRE moves it to 0.3 eV/Å or for 25 steps, and then, with its top image climbing and looser limits for the others, to 0.04 eV/Å or for 80 steps. A band that passes a resting place is split there. A top image that hasn't settled is then moved on its own, by BFGS. A hop is given up if its ends relax to other places, if over 0.12 eV/Å is left on its top image, or if an atom jumps over 2.2 Å between images. In a larger cell BFGS relaxes each form and saddle to 0.01 eV/Å or for 110 steps, with a saddle kept from moving along its band. Any band still running 120 minutes into the search is stopped, and so is any relaxation at 180 minutes. Within one search, any second potential only recalculates the energies, with no atom moved, and its figures aren't given here.", "In hindsight, the atoms don't move in step in the hop whose moves are 2.28 and 0.83 Å, though they're said to move together. At the top of its path, at least one of them has under a third of the fastest one's pace, for the length of its move."]}, "run_times": {"this_calculation": ["The learned potential PET-MAD, relaxations and nudged elastic bands for an interstitial's hops (81 atoms, at least 3 paths, minima and saddles relaxed again with 321 atoms): 1.8 h on 16 vCPUs (AMD EPYC).", "The learned potential PET-OMat, relaxations and nudged elastic bands for an interstitial's hops (81 atoms, at least 10 paths, minima and saddles relaxed again with 321 atoms): 65 min on 16 vCPUs (AMD EPYC).", "Together these used 47 vCPU-hours."]}}